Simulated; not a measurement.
{"formula": "Zn2SnSiAs4", "space_group": "I-4", "property": "core-level binding energy in X-ray photoemission", "of": {"line": "As 3d5/2"}, "method": {"name": "HSE06 without the valence electrons' spin–orbit coupling, with a core electron taken out of one atom in a supercell of 64 atoms, and the valence electrons relaxed (ΔSCF)", "program": "dft", "known_error": "In our tests without moments, this calculation in HSE06 put 15 measured lines of elements past Ti too low by 0.4 to 2.8 eV, so only differences between one element's crystals should be set against measurements."}, "notes": ["The hole leaves the supercell charged. The DFT code adds 0.15 eV for its periodic images, with the electrons' permittivity of 12.1 to 12.2 that it gives in r²SCAN.", "Counted from the valence band's top, an energy tells as much of that top as of the atom's charge, and a spectrum that is counted from the Fermi level would lie higher.", "The energies are the calculation's own, with no measured line to set their scale. In the supercell, the DFT code's search for a lower state of the electrons was off. Satellites, vibrations and surfaces are left out."], "structure": {"cell": {"a": 5.733, "c": 11.356}, "sites": [["Zn", "2a", 0, 0, 0], ["Zn", "2c", 0, 0.5, 0.25], ["Sn", "2b", 0, 0, 0.5], ["Si", "2d", 0, 0.5, 0.75], ["As", "8g", 0.2297, 0.2454, 0.8672]], "relaxed_in": "r²SCAN", "starting_structure": "a calculated one from the Open Quantum Materials Database"}, "values": {"binding_energy_from_the_valence_band_top_eV": 40.07, "counted_from": "the valence band's top"}, "ground_state": {"method": "r²SCAN", "program": "dft", "energy_above_hull_meV_per_atom": 7, "magnetic_order": "none"}, "notes_on_the_results": {"notes": ["The same calculation in plain r²SCAN gives 41.18 eV. Part of that difference is the core's own, and alike in all of the element's crystals.", "The remaining notes are on the crystal's structure and ground state.", "At its size, the gap in r²SCAN is typically 20 to 40% too narrow, by our tests, and can be under half the real one."]}, "run_times": {"this_property": ["HSE06 single point (8 atoms, 72 k-points): 42 s on 16 vCPUs (AMD EPYC).", "r²SCAN DFPT permittivity and Born charges with their ground state (8 atoms, 200 k-points, further k-points of its own for the field's response): 54 s on 16 vCPUs (AMD EPYC).", "pydefect, image-charge correction: 1 s on 4 vCPUs (Intel Xeon).", "HSE06 ΔSCF core-level binding energy from a ground state and a spin-polarised core-hole run (64 atoms, 9 k-points): 76 min on 32 vCPUs (AMD EPYC).", "r²SCAN single point (8 atoms, 72 k-points): 11 s on 4 vCPUs (AMD EPYC).", "r²SCAN ΔSCF core-level binding energy from a ground state and a spin-polarised core-hole run (64 atoms, 9 k-points): 4.1 min on 16 vCPUs (AMD EPYC).", "Together these used 42 vCPU-hours."]}}